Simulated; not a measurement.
{"formula": "Nb3VSe6", "space_group": "P6_322", "property": "electric field gradients and quadrupole couplings", "method": {"name": "r²SCAN", "program": "dft", "known_error": "In our tests on 74 crystals, none a known magnet or with a U, 83 quadrupole couplings lay typically 10% from the measured ones, but small ones can be far off, and in four salts with nearly degenerate d orbitals Fe's Mössbauer splittings were mostly 1.6 to 3 times too large."}, "notes": ["The gradients are for atoms at rest. Vzz is the tensor's principal value of largest size. A coupling is the size of eQVzz/h, for the isotope's tabulated quadrupole moment Q (Stone, IAEA, INDC(NDS)-0833, 2021). A site's number counts its element's sites in the structure's order.", "The gradients are those of the magnetic state, whose order, uneven filling of the orbitals or slight distortion can give a site a gradient or an asymmetry that the structure's symmetry forbids. Where it makes a site's atoms differ, the largest is given. An NQR line leaves out the hyperfine field of that order, which would split it.", "The remaining notes are on the crystal's structure and ground state.", "Without a U, r²SCAN can turn an insulating sulfide or selenide with moments into a metal, as r²SCAN did GaV₄S₈ in our tests, though most such metals had no gap in HSE06 either.", "r²SCAN can give a metal moments that are too large, or that the real one lacks, and can choose the wrong order."], "caution": "Some of these results are doubtful; see the notes after them.", "values": {"sites": {"Nb1": {"Vzz_1e21_V_per_m2": -3.86, "asymmetry": 0.0, "Vzz_axis": "along c", "isotope": "93Nb", "quadrupole_coupling_size_MHz": 29.8, "highest_NQR_line_MHz": 4.97}, "Nb2": {"Vzz_1e21_V_per_m2": -3.94, "asymmetry": 0.0, "Vzz_axis": "along c", "isotope": "93Nb", "quadrupole_coupling_size_MHz": 30.5, "highest_NQR_line_MHz": 5.08}, "V": {"Vzz_1e21_V_per_m2": 1.63, "asymmetry": 0.0, "isotope": "51V", "quadrupole_coupling_size_MHz": 2.05, "highest_NQR_line_MHz": 0.44}, "Se": {"Vzz_1e21_V_per_m2": 4.61, "asymmetry": 0.19}}}, "structure": {"cell": {"a": 6.056, "c": 12.797}, "sites": [["Nb", "2a", 0, 0, 0], ["Nb", "4f", "1/3", "2/3", 0.5001], ["V", "2c", "1/3", "2/3", 0.25], ["Se", "12i", 0.002, 0.3327, 0.8706]], "relaxed_in": "r²SCAN", "starting_structure": "a calculated one from the Materials Project"}, "ground_state": {"method": "r²SCAN", "program": "dft", "energy_above_hull_meV_per_atom": 0, "magnetic_order": "ferromagnetic", "kind_of_order_is_decided_in_this_method": false}, "notes_on_the_results": {"notes": ["By Löwdin's projections, Nb1's d orbitals hold 4.27 electrons, and dxy + dx²−y² − (dxz + dyz)/2 − dz² is +0.02, with z along the axis of Vzz; Nb2's d orbitals hold 4.25 electrons, and dxy + dx²−y² − (dxz + dyz)/2 − dz² is +0.02, with z along the axis of Vzz. These counts move charge from anions to cations, so they compare only between sites with like neighbours, and to about 0.03 electron. A positive imbalance makes Vzz more positive, but uneven p orbitals, which aren't counted, often outweigh it.", "At V and Se, a coarser mesh of k-points may change the gradient by up to a quarter, or by 0.04 × 10²¹ V/m² where it is small.", "The remaining notes are on the crystal's structure and ground state.", "The magnetic order is undecided, since the lowest states are too close to rank with confidence."]}, "run_times": {"this_property": ["r²SCAN single point with electric field gradients, 2 runs (20 atoms, spin-polarised): 66 s (256 k-points) and 73 s (605 k-points) on 16 vCPUs (AMD EPYC).", "r²SCAN single point (20 atoms, 256 k-points, spin-polarised): 78 s on 16 vCPUs (AMD EPYC).", "Together these used 58 vCPU-minutes."]}}